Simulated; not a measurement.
{"formula": "Cs4Ag2SbP", "space_group": "Amm2", "property": "refractive index and optical absorption", "method": {"name": "r²SCAN+rVV10 by independent particles, moved to HSE06's gap, without excitons, local fields, phonons or spin–orbit coupling", "program": "dft", "known_error": "In our tests on 54 crystals with direct gaps over 1.2 eV, it missed the refractive index measured below the gap by 3% on average, while Abbe numbers were about a quarter too high, and absorption near the edge was often only half the measured."}, "notes": ["If p, d or f levels of Sb form a band edge, spin–orbit coupling mixes them, which can brighten a weak or forbidden transition, though not one that parity forbids, and can shrink the spread between polarisations.", "The onsets share the error of HSE06's gap. In our tests on 80 compounds of Cu or Ag, HSE06 missed the measured gap by 0.35 eV on average, and was usually too narrow.", "The remaining notes are on the crystal's structure and ground state.", "The gap in r²SCAN+rVV10 is typically 20 to 30% too narrow, by our tests."], "caution": "Some of these results are doubtful; see the notes after them.", "structure": {"cell": {"a": 6.588, "b": 11.25, "c": 8.079}, "sites": [["Cs", "4d", 0, 0.1643, 0], ["Cs", "4e", 0.5, 0.1743, 0.3], ["Ag", "4c", 0.2766, 0, 0.6745], ["Sb", "2a", 0, 0, 0.4297], ["P", "2b", 0.5, 0, 0.914]], "relaxed_in": "r²SCAN+rVV10", "starting_structure": "a calculated one from the Open Quantum Materials Database"}, "values": {"refractive_index_at_long_wavelengths": 2.57, "electronic_permittivity": 6.59, "refractive_index_at_589_nm": 3.2, "refractive_index_at_589_nm_by_polarisation": {"along a": 3.39, "along b": 2.63, "along c": 3.5}, "birefringence_at_long_wavelengths": 0.327, "birefringence_at_589_nm": 0.869, "abbe_number": null, "onset_of_direct_absorption_at_1_per_μm_eV": 1.9, "onset_above_band_gap_eV": 0.23, "onset_of_direct_absorption_at_10_per_μm_eV": 2.26, "direct_absorption_at_589_nm_per_μm": 2.9, "efficiency_of_an_ideal_solar_cell_0.5_μm_thick_by_direct_absorption_percent": 23.0}, "ground_state": {"method": "r²SCAN+rVV10", "program": "dft", "energy_above_hull_meV_per_atom": 11, "magnetic_order": "none"}, "notes_on_the_results": {"notes": ["Every transition is moved up by 0.37 eV, which makes the least direct gap 1.70 eV, as in HSE06. The band gap in HSE06 is 1.67 eV, and without phonons nothing is absorbed between the two.", "The transition across r²SCAN+rVV10's least direct gap, at Γ, is weak: its Kane energy 2|p|²/m is 0.38 eV, as a mean over polarisations (0.00 along a, 1.1 along b and 0.00 along c). The first transition at that point whose mean Kane energy is 1 eV or more lies 0.79 eV higher.", "Some polarisation reaches 1 per μm at 1.73 eV, and at 2.21 eV all of them do, a spread of 0.48 eV. By axis, it is first reached at 2.21 eV along a, 1.73 eV along b and 1.90 eV along c.", "Up to 9 eV, the mean ε₂, smoothed by 0.1 eV, has a peak of 11 at 3.3 eV.", "Light of 589 nm lies above the direct gap, so the index there is the real part of a complex one, which we haven't tested and which can change fast with the wavelength. The mean index rises by 0.3705 from 656 to 486 nm, for an Abbe number of 5.9, which doesn't count, since the crystal absorbs at or near those wavelengths.", "Sunlight (AM1.5G) offers 23.4 mA/cm² above the band gap of 1.67 eV, of which a film 500 nm thick on a mirror, with no reflection at its front, absorbs 18.3. With only the radiative loss of a perfect absorber with that gap, a film's efficiency would be 23.0%."]}, "run_times": {"this_property": ["HSE06 single point with band energies (8 atoms, 60 k-points, bands at 4 k-points): 31 s on 16 vCPUs (Intel Xeon).", "r²SCAN+rVV10 single point with independent-particle optics (8 atoms, 72 k-points, 36-point k-mesh for the optics, 98 bands, k·p interpolation between the k-points): 68 s on 4 vCPUs (Intel Xeon).", "r²SCAN+rVV10 single point with independent-particle optics (8 atoms, 72 k-points, 1 k-point for the optics, 15 empty bands): 41 s on 4 vCPUs (Intel Xeon).", "Together these used 16 vCPU-minutes."]}}